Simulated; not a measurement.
{"formula": "SrSn(PO4)2", "space_group": "C2/c", "property": "infrared spectrum", "method": {"name": "r²SCAN, from the harmonic vibrations at Γ and the Born charges", "program": "dft", "known_error": "In our tests of r²SCAN on 200 measured infrared and Raman lines of 41 crystals, half of the frequencies were within 1.6% and nine in ten within 7%, soft ones worst, but no intensity was compared with a measurement."}, "notes": ["By symmetry, the optical modes are 16Ag + 17Bg, seen in Raman spectra alone; and 18Au + 18Bu, seen in infrared spectra alone.", "The lines are at their harmonic, transverse frequencies. Stability away from Γ wasn't calculated. Intensities are areas, averaged over directions and for a mole of the formula as it's written. A relative one has the largest as 100, and is null where symmetry forbids the line. Brackets give the direction of the field that is absorbed. Only the main shares of the kinetic energy are given. A line with no motion named may still stretch bonds.", "The values leave out spin–orbit coupling.", "The remaining notes are on the crystal's structure and ground state.", "The gap in r²SCAN is typically 20 to 30% too narrow, by our tests."], "structure": {"cell": {"a": 16.746, "b": 5.24, "c": 8.133, "beta": 115.98}, "sites": [["Sr", "4e", 0, 0.6796, 0.25], ["Sn", "4c", 0.25, 0.25, 0], ["P", "8f", 0.1416, 0.2383, 0.258], ["O", "8f", 0.0513, 0.2801, 0.1012], ["O", "8f", 0.1416, 0.0197, 0.8544], ["O", "8f", 0.1584, 0.459, 0.3983], ["O", "8f", 0.2209, 0.2297, 0.2127]], "relaxed_in": "r²SCAN", "starting_structure": "a measured one from the Crystallography Open Database"}, "values": {"infrared_active_lines": 36, "strongest_line_cm-1": 950, "its_intensity_km_per_mol": 2194, "total_intensity_km_per_mol": 8349, "highest_polar_longitudinal_frequency_cm-1": 1213, "lines": [{"frequency_cm-1": 73, "symmetry": "Ag", "relative_intensity": null, "raman_active": true, "kinetic_energy": "Sr 76%, O 22%"}, {"frequency_cm-1": 82, "symmetry": "Bu (⊥ b)", "relative_intensity": 0, "raman_active": false, "kinetic_energy": "Sn 58%, O 28%"}, {"frequency_cm-1": 94, "symmetry": "Bu (⊥ b)", "relative_intensity": 1, "raman_active": false, "kinetic_energy": "Sr 69%, Sn 18%"}, {"frequency_cm-1": 101, "symmetry": "Au (∥ b)", "relative_intensity": 3, "raman_active": false, "kinetic_energy": "Sr 63%, O 23%"}, {"frequency_cm-1": 112, "symmetry": "Au (∥ b)", "relative_intensity": 0, "raman_active": false, "kinetic_energy": "O 60%, Sn 30%", "motion": "turns PO₄ groups"}, {"frequency_cm-1": 112, "symmetry": "Bg", "relative_intensity": null, "raman_active": true, "kinetic_energy": "O 62%, Sr 22%, P 16%"}, {"frequency_cm-1": 125, "symmetry": "Bg", "relative_intensity": null, "raman_active": true, "kinetic_energy": "Sr 80%, O 16%"}, {"frequency_cm-1": 129, "symmetry": "Au (∥ b)", "relative_intensity": 1, "raman_active": false, "kinetic_energy": "O 49%, Sn 38%"}, {"frequency_cm-1": 145, "symmetry": "Bg", "relative_intensity": null, "raman_active": true, "kinetic_energy": "O 79%, Sr 17%", "motion": "turns PO₄ groups"}, {"frequency_cm-1": 149, "symmetry": "Bg", "relative_intensity": null, "raman_active": true, "kinetic_energy": "Sr 77%, O 22%"}, {"frequency_cm-1": 152, "symmetry": "Ag", "relative_intensity": null, "raman_active": true, "kinetic_energy": "O 77%, Sr 16%"}, {"frequency_cm-1": 159, "symmetry": "Bu (⊥ b)", "relative_intensity": 9, "raman_active": false, "kinetic_energy": "O 54%, Sr 35%"}, {"frequency_cm-1": 165, "symmetry": "Ag", "relative_intensity": null, "raman_active": true, "kinetic_energy": "O 74%, P 18%"}, {"frequency_cm-1": 169, "symmetry": "Bu (⊥ b)", "relative_intensity": 2, "raman_active": false, "kinetic_energy": "O 84%", "motion": "turns PO₄ groups"}, {"frequency_cm-1": 174, "symmetry": "Au (∥ b)", "relative_intensity": 0, "raman_active": false, "kinetic_energy": "Sn 73%"}, {"frequency_cm-1": 181, "symmetry": "Au (∥ b)", "relative_intensity": 2, "raman_active": false, "kinetic_energy": "O 79%, P 16%"}, {"frequency_cm-1": 189, "symmetry": "Ag", "relative_intensity": null, "raman_active": true, "kinetic_energy": "O 80%, P 19%", "motion": "shifts PO₄ groups"}, {"frequency_cm-1": 199, "symmetry": "Bu (⊥ b)", "relative_intensity": 3, "raman_active": false, "kinetic_energy": "O 42%, Sr 35%, Sn 20%"}, {"frequency_cm-1": 203, "symmetry": "Au (∥ b)", "relative_intensity": 5, "raman_active": false, "kinetic_energy": "O 88%", "motion": "turns PO₄ groups"}, {"frequency_cm-1": 213, "symmetry": "Ag", "relative_intensity": null, "raman_active": true, "kinetic_energy": "O 83%, P 17%", "motion": "shifts PO₄ groups"}, {"frequency_cm-1": 215, "symmetry": "Bg", "relative_intensity": null, "raman_active": true, "kinetic_energy": "O 73%, P 26%", "motion": "shifts PO₄ groups"}, {"frequency_cm-1": 249, "symmetry": "Ag", "relative_intensity": null, "raman_active": true, "kinetic_energy": "O 87%"}, {"frequency_cm-1": 251, "symmetry": "Bg", "relative_intensity": null, "raman_active": true, "kinetic_energy": "O 78%, P 21%", "motion": "shifts PO₄ groups"}, {"frequency_cm-1": 254, "symmetry": "Bu (⊥ b)", "relative_intensity": 0, "raman_active": false, "kinetic_energy": "O 63%, Sn 24%", "motion": "shifts PO₄ groups"}, {"frequency_cm-1": 267, "symmetry": "Bu (⊥ b)", "relative_intensity": 15, "raman_active": false, "kinetic_energy": "Sn 47%, O 42%"}, {"frequency_cm-1": 269, "symmetry": "Au (∥ b)", "relative_intensity": 13, "raman_active": false, "kinetic_energy": "O 61%, Sn 32%"}, {"frequency_cm-1": 281, "symmetry": "Au (∥ b)", "relative_intensity": 4, "raman_active": false, "kinetic_energy": "O 55%, Sn 32%"}, {"frequency_cm-1": 283, "symmetry": "Bg", "relative_intensity": null, "raman_active": true, "kinetic_energy": "O 88%", "motion": "turns PO₄ groups"}, {"frequency_cm-1": 287, "symmetry": "Bu (⊥ b)", "relative_intensity": 1, "raman_active": false, "kinetic_energy": "O 82%, Sn 15%", "motion": "turns PO₄ groups"}, {"frequency_cm-1": 315, "symmetry": "Bg", "relative_intensity": null, "raman_active": true, "kinetic_energy": "O 87%"}, {"frequency_cm-1": 358, "symmetry": "Au (∥ b)", "relative_intensity": 0, "raman_active": false, "kinetic_energy": "O 71%, Sn 18%"}, {"frequency_cm-1": 365, "symmetry": "Ag", "relative_intensity": null, "raman_active": true, "kinetic_energy": "O 83%, P 17%"}, {"frequency_cm-1": 381, "symmetry": "Bu (⊥ b)", "relative_intensity": 7, "raman_active": false, "kinetic_energy": "O 55%, Sn 36%"}, {"frequency_cm-1": 413, "symmetry": "Bg", "relative_intensity": null, "raman_active": true, "kinetic_energy": "O 96%", "motion": "bends PO₄ groups"}, {"frequency_cm-1": 417, "symmetry": "Ag", "relative_intensity": null, "raman_active": true, "kinetic_energy": "O 99%", "motion": "bends PO₄ groups"}, {"frequency_cm-1": 424, "symmetry": "Bu (⊥ b)", "relative_intensity": 5, "raman_active": false, "kinetic_energy": "O 94%", "motion": "bends PO₄ groups"}, {"frequency_cm-1": 445, "symmetry": "Au (∥ b)", "relative_intensity": 0, "raman_active": false, "kinetic_energy": "O 90%", "motion": "bends PO₄ groups"}, {"frequency_cm-1": 451, "symmetry": "Ag", "relative_intensity": null, "raman_active": true, "kinetic_energy": "O 95%", "motion": "bends PO₄ groups"}, {"frequency_cm-1": 477, "symmetry": "Bg", "relative_intensity": null, "raman_active": true, "kinetic_energy": "O 99%", "motion": "bends PO₄ groups"}, {"frequency_cm-1": 478, "symmetry": "Au (∥ b)", "relative_intensity": 3, "raman_active": false, "kinetic_energy": "O 90%", "motion": "bends PO₄ groups"}, {"frequency_cm-1": 488, "symmetry": "Bu (⊥ b)", "relative_intensity": 1, "raman_active": false, "kinetic_energy": "O 95%", "motion": "bends PO₄ groups"}, {"frequency_cm-1": 535, "symmetry": "Bu (⊥ b)", "relative_intensity": 10, "raman_active": false, "kinetic_energy": "O 72%, P 27%", "motion": "bends PO₄ groups"}, {"frequency_cm-1": 536, "symmetry": "Au (∥ b)", "relative_intensity": 1, "raman_active": false, "kinetic_energy": "O 74%, P 23%", "motion": "bends PO₄ groups"}, {"frequency_cm-1": 538, "symmetry": "Ag", "relative_intensity": null, "raman_active": true, "kinetic_energy": "O 70%, P 30%", "motion": "bends PO₄ groups"}, {"frequency_cm-1": 550, "symmetry": "Bg", "relative_intensity": null, "raman_active": true, "kinetic_energy": "O 73%, P 26%", "motion": "bends PO₄ groups"}, {"frequency_cm-1": 566, "symmetry": "Ag", "relative_intensity": null, "raman_active": true, "kinetic_energy": "O 70%, P 30%", "motion": "bends PO₄ groups"}, {"frequency_cm-1": 571, "symmetry": "Bg", "relative_intensity": null, "raman_active": true, "kinetic_energy": "O 73%, P 27%", "motion": "bends PO₄ groups"}, {"frequency_cm-1": 572, "symmetry": "Au (∥ b)", "relative_intensity": 2, "raman_active": false, "kinetic_energy": "O 64%, P 31%", "motion": "bends PO₄ groups"}, {"frequency_cm-1": 577, "symmetry": "Bu (⊥ b)", "relative_intensity": 1, "raman_active": false, "kinetic_energy": "O 65%, P 29%", "motion": "bends PO₄ groups"}, {"frequency_cm-1": 635, "symmetry": "Bg", "relative_intensity": null, "raman_active": true, "kinetic_energy": "O 69%, P 31%", "motion": "bends PO₄ groups"}, {"frequency_cm-1": 650, "symmetry": "Bu (⊥ b)", "relative_intensity": 16, "raman_active": false, "kinetic_energy": "O 66%, P 29%", "motion": "bends PO₄ groups"}, {"frequency_cm-1": 660, "symmetry": "Ag", "relative_intensity": null, "raman_active": true, "kinetic_energy": "O 80%, P 20%", "motion": "bends PO₄ groups"}, {"frequency_cm-1": 678, "symmetry": "Au (∥ b)", "relative_intensity": 0, "raman_active": false, "kinetic_energy": "O 71%, P 22%", "motion": "bends PO₄ groups"}, {"frequency_cm-1": 929, "symmetry": "Bg", "relative_intensity": null, "raman_active": true, "kinetic_energy": "O 62%, P 38%", "motion": "stretches P–O antisymmetrically"}, {"frequency_cm-1": 934, "symmetry": "Ag", "relative_intensity": null, "raman_active": true, "kinetic_energy": "O 60%, P 40%", "motion": "stretches P–O antisymmetrically"}, {"frequency_cm-1": 950, "symmetry": "Au (∥ b)", "relative_intensity": 100, "raman_active": false, "kinetic_energy": "O 62%, P 38%", "motion": "stretches P–O antisymmetrically"}, {"frequency_cm-1": 954, "symmetry": "Bu (⊥ b)", "relative_intensity": 4, "raman_active": false, "kinetic_energy": "O 65%, P 34%", "motion": "stretches P–O antisymmetrically"}, {"frequency_cm-1": 966, "symmetry": "Ag", "relative_intensity": null, "raman_active": true, "kinetic_energy": "O 77%, P 23%", "motion": "stretches P–O"}, {"frequency_cm-1": 971, "symmetry": "Bu (⊥ b)", "relative_intensity": 30, "raman_active": false, "kinetic_energy": "O 79%, P 20%", "motion": "stretches P–O"}, {"frequency_cm-1": 985, "symmetry": "Bg", "relative_intensity": null, "raman_active": true, "kinetic_energy": "O 97%", "motion": "stretches P–O symmetrically"}, {"frequency_cm-1": 991, "symmetry": "Au (∥ b)", "relative_intensity": 3, "raman_active": false, "kinetic_energy": "O 91%", "motion": "stretches P–O"}, {"frequency_cm-1": 1039, "symmetry": "Ag", "relative_intensity": null, "raman_active": true, "kinetic_energy": "O 86%", "motion": "stretches P–O"}, {"frequency_cm-1": 1061, "symmetry": "Bu (⊥ b)", "relative_intensity": 61, "raman_active": false, "kinetic_energy": "O 79%, P 20%", "motion": "stretches P–O"}, {"frequency_cm-1": 1068, "symmetry": "Au (∥ b)", "relative_intensity": 0, "raman_active": false, "kinetic_energy": "O 69%, P 31%", "motion": "stretches P–O antisymmetrically"}, {"frequency_cm-1": 1130, "symmetry": "Bu (⊥ b)", "relative_intensity": 70, "raman_active": false, "kinetic_energy": "O 59%, P 41%", "motion": "stretches P–O antisymmetrically"}, {"frequency_cm-1": 1142, "symmetry": "Bg", "relative_intensity": null, "raman_active": true, "kinetic_energy": "O 67%, P 33%", "motion": "stretches P–O antisymmetrically"}, {"frequency_cm-1": 1146, "symmetry": "Au (∥ b)", "relative_intensity": 2, "raman_active": false, "kinetic_energy": "O 57%, P 43%", "motion": "stretches P–O antisymmetrically"}, {"frequency_cm-1": 1157, "symmetry": "Bg", "relative_intensity": null, "raman_active": true, "kinetic_energy": "O 59%, P 41%", "motion": "stretches P–O antisymmetrically"}, {"frequency_cm-1": 1199, "symmetry": "Ag", "relative_intensity": null, "raman_active": true, "kinetic_energy": "O 57%, P 43%", "motion": "stretches P–O antisymmetrically"}]}, "ground_state": {"method": "r²SCAN", "program": "dft", "energy_above_hull_meV_per_atom": 0, "magnetic_order": "none"}, "notes_on_the_results": {"notes": ["The Born charges, as means over directions and each element's atoms, are 2.56 for Sr, 4.20 for Sn, 3.56 for P and −1.74 for O."]}, "run_times": {"this_property": ["r²SCAN DFPT Γ-point phonons, permittivity and Born charges with their ground state (24 atoms, 36 k-points, 36-point k-mesh for the density and further k-points of its own for the field's response): 44 s on 16 vCPUs (AMD EPYC)."]}}